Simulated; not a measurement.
{"formula": "Pd8SbAs2", "space_group": "C2/m", "property": "orbital make-up of the electronic states", "method": {"name": "r²SCAN, with Löwdin's projections of the states", "program": "our DFT code", "known_error": "In our tests on 61 crystals, our DFT code and VASP agreed within 0.05 eV on a centre and 1 point on a share nine times in ten, but another choice of orbitals often changes a share by 10 to 60% of itself, and typically moves a centre by 0.1 eV, or by 0.3 for an early metal's d and 0.7 for a metal's p."}, "notes": ["Our DFT code projects the states on free atoms' orbitals, made orthogonal by Löwdin's method, and our own script averages over energy, so counts and shares are approximate.", "A shell's centre is the mean energy of the middle 80% of its filled states, over all its element's atoms, and its marks are the means around their 10% and 90% points. Its count includes its share of the bonds, so a formally empty shell has one too.", "Energies are from the Fermi level, and states are counted down to −12 eV, or −17 for Sb 5s, Sb 5p, As 4s and As 4p. A shell may have gaps between its marks, so its centre is a mean and needn't be a level. Weight in a distant band can pull a mark far out, and the centre too.", "Densities of states are of both spins, and are converged to about 5%, except beside narrow peaks and in dips. Those at the Fermi level are averaged over about 0.1 eV, so beside a steep edge they take in its tail.", "The rest of the states lies in shells that aren't named, such as most elements' outer s, or in no orbital, as between the atoms. Most metals' empty p shells aren't projected on, so their neighbours' counts and shares take in part of that weight.", "These states are calculated without spin–orbit coupling, which would split Sb 5p."], "structure": {"cell": {"a": 14.671, "b": 4.069, "c": 6.34, "beta": 112.63}, "sites": [["Pd", "4i", 0.0928, 0, 0.466], ["Pd", "4i", 0.1758, 0, 0.9544], ["Pd", "4i", 0.3118, 0, 0.7038], ["Pd", "4i", 0.4662, 0, 0.2345], ["Sb", "2a", 0, 0, 0], ["As", "4i", 0.3158, 0, 0.3196]], "relaxed_in": "r²SCAN", "starting_structure": "a calculated one from the Alexandria database"}, "values": {"filled_shells": {"Pd 4d": {"electrons_per_atom": 9.3, "centre_eV": -3.08, "lower_mark_eV": -5.3, "upper_mark_eV": -1.4}, "Sb 5s": {"electrons_per_atom": 1.5, "centre_eV": -10.46, "lower_mark_eV": -11.2, "upper_mark_eV": -3.7}, "Sb 5p": {"electrons_per_atom": 3.2, "centre_eV": -4.47, "lower_mark_eV": -6.4, "upper_mark_eV": -0.9}, "As 4s": {"electrons_per_atom": 1.6, "centre_eV": -12.24, "lower_mark_eV": -13.0, "upper_mark_eV": -4.7}, "As 4p": {"electrons_per_atom": 3.4, "centre_eV": -5.03, "lower_mark_eV": -6.7, "upper_mark_eV": -1.0}}, "states_at_the_fermi_level_per_eV_per_atom": 0.33, "mean_states_per_eV_per_atom_in_ranges_from_the_fermi_level": {"−1.5 to 0 eV": 0.69, "−0.3 to 0 eV": 0.36, "0 to 0.3 eV": 0.31, "0 to 1.5 eV": 0.37}, "shares_at_the_fermi_level_percent": {"Pd 4d": 52, "As 4p": 23, "Sb 5p": 9, "As 4s": 2, "Sb 5s": 2, "the rest": 11}, "states_at_the_fermi_level_per_eV_per_atom_of_its_element": {"Pd 4d": 0.24, "Sb 5s": 0.081, "Sb 5p": 0.32, "As 4s": 0.045, "As 4p": 0.42}}, "ground_state": {"method": "r²SCAN", "program": "our DFT code", "energy_above_hull_meV_per_atom": 11, "magnetic_order": "none"}, "notes_on_the_results": {"notes": ["Within 1.5 eV of the Fermi level the density of states, per eV and atom and averaged over about 0.1 eV, is highest (1.59) at the lower end of that range. Within 1.5 eV of the Fermi level it is lowest (0.30) at +0.30 eV."]}, "run_times": {"this_property": ["Our DFT code, r²SCAN single point with density of states (11 atoms, 486 k-points, 3,179-point k-mesh for the density of states): 69 s on 16 vCPUs (AMD EPYC)."]}}